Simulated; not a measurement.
{"formula": "PaRu3Ga2", "space_group": "P-3m1", "property": "Mössbauer parameters", "of": {"nucleus": "99Ru"}, "method": {"name": "r²SCAN", "program": "dft", "known_error": "In our tests its isomer shifts missed 11 measured ones by 0.06 mm/s on average, of a range of 1.9."}, "notes": ["The parameters are for atoms at rest. Velocities are for the γ ray of 89.4 keV. The coupling is eQVzz, for the excited level's tabulated quadrupole moment Q of +231 mb (Stone, IAEA, INDC(NDS)-0833, 2021). A site's number counts its element's sites in the structure's order.", "The isomer shift is against Ru metal, from the density at the nucleus by a straight line that is fitted to the measured shifts of 11 sites. Four of those are complex ions, which we calculated in salts of our own choice. We haven't compared this nucleus's calculated couplings with measured ones.", "Spin–orbit coupling is left out, which can move the gradients at and beside Pa. In our tests it moved some heavy elements' by next to nothing, and Bi's in Bi₂Se₃ by over half.", "The remaining notes are on the crystal's structure and ground state.", "Few compounds of Pa have been made, so a missing competing phase is likelier than usual.", "DFT can miss strong correlation in the 5f bands of protactinium, so the real states at the Fermi level may be quite different."], "values": {"sites": {"Ru1": {"isomer_shift_mm_per_s": -0.54, "quadrupole_coupling_mm_per_s": 1.14, "Vzz_1e21_V_per_m2": 14.7, "asymmetry": 0, "Vzz_axis": "along c (towards a neighbouring Pa)"}, "Ru2": {"isomer_shift_mm_per_s": -0.54, "quadrupole_coupling_mm_per_s": -0.02, "Vzz_1e21_V_per_m2": -0.22, "asymmetry": 0, "Vzz_axis": "along c (towards a neighbouring Ga)"}}, "mean_isomer_shift_mm_per_s": -0.54}, "structure": {"cell": {"a": 4.519, "c": 5.338}, "sites": [["Pa", "1a", 0, 0, 0], ["Ru", "1b", 0, 0, 0.5], ["Ru", "2d", "1/3", "2/3", 0.1957], ["Ga", "2d", "1/3", "2/3", 0.6718]], "relaxed_in": "r²SCAN", "starting_structure": "a calculated one from the Open Quantum Materials Database"}, "ground_state": {"method": "r²SCAN", "program": "dft", "energy_above_hull_meV_per_atom": 19, "magnetic_order": "none"}, "notes_on_the_results": {"notes": ["By Löwdin's projections, Ru1's d orbitals hold 7.37 electrons, and dxy + dx²−y² − (dxz + dyz)/2 − dz² is +0.12, with z along the axis of Vzz; Ru2's d orbitals hold 7.42 electrons, and dxy + dx²−y² − (dxz + dyz)/2 − dz² is −0.01, with z along the axis of Vzz. These counts move charge from anions to cations, so they compare only between sites with like neighbours, and to about 0.03 electron. A positive imbalance makes Vzz more positive, but uneven p orbitals, which aren't counted, often outweigh it."]}, "run_times": {"this_property": ["r²SCAN single point with electric field gradients (6 atoms, 4,500 k-points): 28 s on 16 vCPUs (Intel Xeon).", "r²SCAN single point with electric field gradients (6 atoms, 2,304 k-points): 36 s on 4 vCPUs (Intel Xeon).", "r²SCAN single point (6 atoms, 972 k-points): 33 s on 4 vCPUs (Intel Xeon).", "Together these used 12 vCPU-minutes."]}}